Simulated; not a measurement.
{"material": "amorphous Si₆₀Al₄₀ oxynitride with 31% N", "family": "silicate glasses and oxynitrides", "design": {"base": "Si", "second": "Al", "second_percent": 40, "third": null, "third_percent": 0, "fourth": null, "fourth_percent": 0, "nitrogen": 31}, "nominal_atomic_percent": {"Al": 15.63, "N": 18.88, "O": 42.03, "Si": 23.45}, "method": "One cell of this glass, which learned potentials quenched from the melt and DFT then relaxed. One cell's values scatter about the glass's. Springs kept the hot anions from pairing. So fast a quench leaves more disorder than a real glass has, and the composition may really crystallise or unmix. VASP then calculated the cells in r²SCAN+rVV10 at one k-point, without spin. A learned potential proposes how the ions follow a strain or a field, and directions in which it slides are pinned. That can leave one cell's modulus a fifth too high. The moduli are Voigt's averages, an upper bound. Neighbours are counted within 1.32 times the cation's usual distance to its three nearest anions, and their means are over the cations. The mean bond length averages each kind of bond's median. The formation energy is from the elements' crystals and molecules, with no correction. The electrons' responses are plain r²SCAN's. The spectrum is of independent electrons on a finer mesh, with the empty bands raised by HSE06's shift. Tauc's line is fitted where α is 30,000 to 200,000 per cm, and no gap is given where it ends well below the cells' lowest transitions. The index is at 633 nm, from ε∞ in a finite field, with that spectrum's dispersion.", "check_against_measurements": {"summary": "Against measurements on dense films and bulk glasses of oxides and oxynitrides, this method's mean error, and its root-mean-square error in a change, were: density 1% low and 5% (45 cases); Young's modulus 18% low and 21% (29 cases); index 1% high and 3% (34 cases); dielectric constant κ 3% low and 37% (76 cases); Tauc gap 13% low and 23% (31 cases, and 1 with no value). Over amorphous materials of all sorts, they were 1% high and 2% for 50 bond lengths, and 1% high and 13% for 53 coordination numbers. No formation energy or thermal conductivity was compared.", "properties": {"density": {"bar": "met", "least_change_taken_as_resolved": "12%"}, "Young's modulus": {"bar": "missed, with an error in a change of 21% (23% among films), against a bar of 11% and 64% for predicting no change", "least_change_taken_as_resolved": "26%"}, "refractive index": {"bar": "missed, with an error in a change of 4.1% among films, against a bar of 3.5% and 19% for predicting no change", "least_change_taken_as_resolved": "7%"}, "dielectric constant κ": {"bar": "missed, with an error in a change of 37% (45% among films), against a bar of 15% and 90% for predicting no change", "least_change_taken_as_resolved": "57%"}, "Tauc gap": {"bar": "missed, with an error in a change of 23%, against a bar of 9% and 39% for predicting no change", "least_change_taken_as_resolved": "26%"}, "mean bond length": {"bar": "missed, with an error in a change of 2.7% among films, against a bar of 2% and 22% for predicting no change", "least_change_taken_as_resolved": "4%"}, "mean coordination number": {"bar": "missed, with an error in a change of 13% (15% among films), against a bar of 10% and 69% for predicting no change", "least_change_taken_as_resolved": "17%"}}}, "atoms_in_the_cell": {"Al": 15, "N": 19, "O": 42, "Si": 24}, "density_g_per_cm3": 2.728, "youngs_modulus_gpa": 131.366, "mean_coordination": 4.077, "mean_bond_length_angstrom": 1.729, "formation_energy_ev_per_atom": -2.337, "static_dielectric_constant": 6.422, "refractive_index": 1.708, "tauc_gap_ev": 5.185, "bulk_modulus_gpa": 92.617, "shear_modulus_gpa": 51.98, "electronic_dielectric_constant": 2.863, "hse06_gap_between_levels_at_gamma_ev": 4.217, "failures": [], "structure_from_the_learned_potential": {"cubic_cell_side_angstrom": 10.763, "positions_angstrom": {"Al": [[5.696, 5.59, 4.519], [7.092, 10.262, 9.319], [0.838, 6.425, 9.446], [4.578, 4.891, 1.569], [3.391, 1.778, 8.552], [3.528, 5.457, 6.007], [0.911, 7.084, 2.128], [0.214, 0.859, 7.121], [7.549, 0.866, 4.859], [3.67, 8.891, 2.428], [0.673, 3.88, 5.623], [4.86, 8.593, 5.406], [1.407, 1.607, 4.368], [4.451, 0.541, 3.731], [4.442, 4.812, 9.166]], "N": [[9.344, 7.319, 6.204], [4.698, 4.044, 5.056], [8.28, 8.905, 8.355], [0.681, 3.235, 3.757], [3.821, 8.231, 0.708], [6.33, 10.566, 7.748], [3.306, 4.055, 2.596], [0.039, 10.281, 9.936], [3.998, 5.837, 7.708], [5.416, 2.081, 3.102], [3.157, 1.711, 4.254], [10.333, 7.54, 8.864], [8.292, 5.635, 7.702], [9.668, 4.433, 5.339], [4.445, 1.841, 7.065], [10.606, 9.778, 6.986], [8.837, 1.82, 3.93], [3.167, 0.308, 9.993], [5.535, 10.55, 5.062]], "O": [[2.521, 7.363, 9.154], [1.354, 5.776, 3.089], [9.187, 3.688, 2.398], [1.205, 2.032, 10.385], [1.851, 8.544, 2.609], [3.797, 8.567, 6.896], [1.689, 0.956, 8.153], [8.376, 0.613, 10.046], [5.653, 5.943, 2.703], [3.841, 5.65, 0.059], [0.76, 4.701, 9.432], [7.615, 3.041, 8.836], [4.459, 6.735, 5.063], [3.361, 9.43, 4.235], [9.707, 1.629, 8.022], [1.425, 6.804, 0.429], [5.739, 9.929, 10.575], [8.908, 9.611, 1.345], [9.63, 9.077, 4.056], [6.469, 8.248, 6.216], [1.0, 8.269, 5.119], [6.152, 5.141, 9.487], [9.972, 1.169, 1.399], [8.216, 10.335, 5.847], [7.335, 5.655, 4.977], [5.241, 1.572, 0.351], [6.602, 1.958, 5.924], [6.42, 7.542, 0.72], [4.059, 10.593, 1.947], [10.047, 7.432, 1.978], [5.26, 8.434, 3.051], [5.093, 7.871, 9.122], [3.632, 3.313, 9.237], [5.879, 3.903, 1.105], [0.929, 4.052, 1.167], [9.682, 3.075, 10.314], [7.5, 1.794, 1.431], [1.926, 4.902, 6.016], [0.692, 2.068, 5.965], [6.159, 4.189, 7.14], [0.998, 10.708, 4.074], [7.712, 7.785, 2.958]], "Si": [[10.222, 8.676, 5.593], [1.721, 9.3, 4.121], [7.125, 4.556, 8.388], [1.498, 0.568, 9.757], [5.521, 0.647, 6.544], [5.289, 8.313, 10.636], [9.105, 8.516, 2.622], [0.503, 3.496, 10.496], [3.924, 7.452, 8.017], [5.991, 2.39, 1.56], [4.379, 0.244, 0.368], [8.642, 5.698, 5.904], [4.071, 3.007, 3.721], [2.965, 7.043, 10.725], [7.316, 9.438, 6.861], [6.295, 7.43, 2.348], [9.65, 3.406, 3.968], [8.851, 2.078, 2.224], [9.585, 10.735, 0.387], [10.176, 9.236, 8.556], [8.881, 2.177, 9.244], [5.395, 3.071, 6.314], [1.588, 4.247, 2.646], [8.943, 7.205, 7.908]]}}, "structure_relaxed_by_dft": {"cubic_cell_side_angstrom": 10.708, "positions_angstrom": {"Al": [[5.655, 5.567, 4.49], [7.068, 10.201, 9.271], [0.856, 6.38, 9.378], [4.56, 4.863, 1.532], [3.364, 1.762, 8.507], [3.493, 5.449, 5.966], [0.901, 7.05, 2.104], [0.207, 0.856, 7.084], [7.505, 0.836, 4.838], [3.646, 8.855, 2.419], [0.659, 3.862, 5.604], [4.836, 8.562, 5.353], [1.399, 1.604, 4.354], [4.438, 0.53, 3.708], [4.405, 4.788, 9.1]], "N": [[9.284, 7.283, 6.184], [4.661, 4.031, 5.027], [8.236, 8.852, 8.332], [0.678, 3.229, 3.737], [3.811, 8.2, 0.705], [6.294, 10.504, 7.712], [3.294, 4.017, 2.551], [0.043, 10.217, 9.902], [3.981, 5.825, 7.655], [5.405, 2.071, 3.082], [3.148, 1.695, 4.23], [10.285, 7.487, 8.832], [8.243, 5.594, 7.675], [9.608, 4.409, 5.316], [4.406, 1.827, 7.019], [10.572, 9.726, 6.962], [8.777, 1.802, 3.913], [3.164, 0.283, 9.921], [5.537, 10.493, 5.027]], "O": [[2.511, 7.351, 9.092], [1.381, 5.768, 3.084], [9.122, 3.676, 2.379], [1.213, 2.012, 10.377], [1.829, 8.515, 2.589], [3.768, 8.564, 6.844], [1.67, 0.974, 8.121], [8.34, 0.605, 9.995], [5.607, 5.91, 2.68], [3.817, 5.622, 0.044], [0.784, 4.658, 9.347], [7.541, 3.011, 8.824], [4.411, 6.717, 5.009], [3.348, 9.391, 4.217], [9.638, 1.618, 7.975], [1.416, 6.773, 0.415], [5.734, 9.885, 10.54], [8.832, 9.563, 1.351], [9.607, 9.023, 4.024], [6.425, 8.179, 6.181], [1.004, 8.205, 5.109], [6.101, 5.134, 9.459], [9.945, 1.157, 1.406], [8.196, 10.25, 5.815], [7.288, 5.616, 4.947], [5.216, 1.581, 0.326], [6.573, 1.948, 5.898], [6.415, 7.503, 0.712], [4.04, 10.55, 1.937], [9.976, 7.364, 1.941], [5.241, 8.404, 3.035], [5.079, 7.854, 9.063], [3.595, 3.294, 9.207], [5.886, 3.898, 1.098], [0.912, 4.072, 1.156], [9.637, 3.061, 10.264], [7.473, 1.757, 1.397], [1.896, 4.902, 5.986], [0.685, 2.069, 5.941], [6.11, 4.164, 7.124], [0.98, 10.656, 4.075], [7.673, 7.726, 2.979]], "Si": [[10.168, 8.638, 5.578], [1.707, 9.248, 4.113], [7.076, 4.531, 8.371], [1.495, 0.557, 9.722], [5.487, 0.638, 6.512], [5.277, 8.271, 10.58], [9.056, 8.457, 2.608], [0.513, 3.48, 10.438], [3.904, 7.438, 7.958], [5.977, 2.381, 1.539], [4.363, 0.249, 0.359], [8.591, 5.67, 5.878], [4.054, 2.989, 3.692], [2.953, 7.019, 10.662], [7.276, 9.368, 6.829], [6.269, 7.385, 2.337], [9.59, 3.391, 3.948], [8.805, 2.056, 2.214], [9.541, 10.673, 0.397], [10.14, 9.177, 8.525], [8.824, 2.162, 9.206], [5.359, 3.057, 6.278], [1.585, 4.234, 2.63], [8.891, 7.158, 7.889]]}}, "run_times": ["melt and quench on the learned potential PET-MAD-S 1.6 (with VASP's single points, to correct its pressure), 6 runs (97 to 102 atoms): 4,289 to 6,555 s each on 4 vCPUs (AMD EPYC).", "r²SCAN+rVV10 relaxation in VASP, 6 runs (97 to 102 atoms): 188 to 352 s each on 16 vCPUs (AMD EPYC).", "r²SCAN response to a field in VASP, 4 runs (97 to 100 atoms): 546 to 1,167 s each on 16 vCPUs (AMD EPYC, Intel Xeon).", "r²SCAN+rVV10 force constants in VASP, 4 runs (97 to 100 atoms): 307 to 360 s each on 16 vCPUs (AMD EPYC, Intel Xeon).", "r²SCAN+rVV10 elastic constants in VASP, 6 runs (97 to 102 atoms): 430 to 936 s each on 16 vCPUs (AMD EPYC, Intel Xeon).", "HSE06 levels in VASP, 4 runs (97 to 100 atoms): 88 to 145 s each on 16 vCPUs (AMD EPYC).", "r²SCAN optical spectrum in VASP, 4 runs (97 to 100 atoms): 274 to 491 s each on 16 vCPUs (AMD EPYC, Intel Xeon)."]}